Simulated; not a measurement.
{"formula": "Li2O", "space_group": "Fm-3m", "property": "the gap in a hybrid whose share of exact exchange follows the crystal's screening", "method": {"name": "a dielectric-dependent hybrid, starting from the crystal as relaxed in r²SCAN", "program": "dft", "run_in": "DD-r²SCANH", "in_general": "DD-r²SCANH is r²SCAN with a share 1/ε∞ of exact exchange at every range. Elements beyond Ni bring spin–orbit coupling, except beside some lanthanides. Zero-point motion, narrowing wide gaps by up to 1 eV, is omitted. Allowing for both, over 39 solids (Riemelmoser et al., 2026, Nat. Commun. 17, 8323) its mean error was 0.1 eV for gaps under 4.5 eV and 0.4 above. HSE06 rivals it only below 2 eV. The DFT code gives the permittivity and the levels, and our own scripts find the band edges among them.", "caveats": ["This hybrid has no fitted number, but its authors chose r²SCAN as its base by agreement with measured band gaps, and this crystal may have been among those compared."]}, "notes": ["The DFT code calculated the crystal as relaxed in r²SCAN, with no atom moved, in the dielectric-dependent hybrid DD-r²SCANH, which here is r²SCAN with 36.6% exact exchange at every range.", "That share is the inverse of the electronic permittivity, which by perturbation theory in r²SCAN is 2.74."], "values": {"band_gap_by_DD-r²SCANH_in_eV": 8.83, "excess_of_the_least_direct_gap_over_the_band_gap_by_DD-r²SCANH_in_eV": 0.53, "electronic_permittivity_by_r²SCAN": 2.74}, "structure": {"cell": {"a": 4.573}, "sites": [["Li", "8c", 0.25, 0.25, 0.25], ["O", "4a", 0, 0, 0]], "relaxed_in": "r²SCAN", "starting_structure": "a measured one from the Crystallography Open Database"}, "notes_on_the_results": {"notes": ["Band gap in DD-r²SCANH, without spin–orbit coupling: 8.83 eV, indirect, from Γ to X. The least direct gap is 9.36 eV, at Γ."]}, "run_times": {"this_calculation": ["r²SCAN DFPT permittivity and Born charges with their ground state (3 atoms, 7×7×7 k-mesh): 1 s on 4 vCPUs (AMD EPYC).", "r²SCAN-based global hybrid single point with band energies (3 atoms, 6×6×6 k-mesh, bands at 1 k-point): 2 s on 16 vCPUs (Intel Xeon).", "Together these used 36 vCPU-seconds."]}}